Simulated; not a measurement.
{"formula": "AgCuAl2S4", "space_group": "I-42m", "property": "surface energy and band edges", "of": {"face": "(1 0 3)", "terminations": ["half a plane of Ag, with S at 0.42 Å beneath it as cut", "half a plane of Ag, with S at 0.42 Å beneath it as cut"]}, "method": {"name": "r²SCAN on a slab, with HSE06 for the band edges that are marked so", "program": "dft", "known_error": "In our tests on ten faces, ionisation energies were on average 0.4 eV off in HSE06 and 0.8 in r²SCAN, and up to 1.1 and 1.7 too low (MgO), and seven faces' affinities 0.3 and 0.4 eV off on average, and up to 0.9 and 1.2; the surface energy is untested."}, "notes": ["The cut leaves half of one plane on each side, and a face that ends in a whole plane can have very different values.", "The cut breaks 3.9 Ag–S (2.51 Å), 3.9 Al–S (2.28 Å) and 3.9 Cu–S (2.31 Å) bonds per nm², for the two new faces together.", "The slab's two sides end in the same planes, but their atoms may lie differently, so its energy and stress are their means, and any pair of numbers has one for each.", "The slab is bare and stoichiometric. A learned potential (PET-OMat) chose its cut and starting positions, from which r²SCAN relaxed it, with its middle held. A reconstruction may have been missed.", "The remaining notes are on the crystal's structure and ground state.", "r²SCAN puts Cu's and Ag's filled d levels too high, so such a compound's gap is typically 0.6 to 1.1 eV too narrow, and can close."], "structure": {"cell": {"a": 5.307, "c": 11.192}, "sites": [["Ag", "2a", 0, 0, 0], ["Cu", "2b", 0, 0, 0.5], ["Al", "4d", 0, 0.5, 0.25], ["S", "8i", 0.2329, 0.2329, 0.3651]], "relaxed_in": "r²SCAN", "starting_structure": "a calculated one from the Alexandria database", "slab": {"atoms": 96, "thickness_A": 18.3, "surface_cell": {"a": 10.09, "b": 10.61, "gamma": 74.7}}}, "values": {"mean_surface_energy_J_per_m2": 0.54, "ionisation_energy_eV": [5.4, 5.39], "electron_affinity_eV": [3.58, 3.57], "ionisation_energy_hse06_eV": [6.02, 6.02], "electron_affinity_hse06_eV": [3.44, 3.43], "mean_tensile_surface_stress_averaged_over_directions_N_per_m": 0.6, "outer_atoms_move_out_from_slab_middle_A": [{"Ag": -0.68}, {"Ag": -0.67}]}, "ground_state": {"method": "r²SCAN", "program": "dft", "energy_above_hull_meV_per_atom": 39, "magnetic_order": "none"}, "notes_on_the_results": {"notes": ["Another cut of this face gives 0.57 J/m²."]}, "run_times": {"this_property": ["The learned potential PET-OMat, first guess at the structure, which DFT may not use (8 atoms): 7 s on 4 vCPUs (AMD EPYC).", "The learned potential PET-OMat, screening and relaxations of candidate slabs, 3 runs (at most 128 atoms): from 58 s (1 face) to 5.0 min (12 faces) on 16 vCPUs, summing to 7.3 min.", "r²SCAN single point, 11 runs: from 9 s (8 atoms, 80 k-points) to 2.1 min (8 atoms, 1,452 k-points) on 4 vCPUs (AMD EPYC), summing to 5.7 min.", "r²SCAN single point, 11 runs (cell with vacuum): from 18 s (64 atoms, 3 k-points) to 91 s (48 atoms, 66 k-points) on 16 vCPUs (AMD EPYC), summing to 7.2 min.", "r²SCAN relaxation in a fixed cell, 8 runs (cell with vacuum): from 16 s (24 atoms, 16 k-points, 5 steps) to 72 s (72 atoms, 8 k-points, 6 steps) on 16 vCPUs (AMD EPYC), summing to 5.9 min.", "r²SCAN single point with band energies, 4 runs (cell with vacuum): from 31 s (32 atoms, 16 k-points, bands at 24 k-points) to 2.5 min (96 atoms, 8 k-points, bands at 13 k-points) on 16 vCPUs (AMD EPYC), summing to 7.2 min.", "r²SCAN single point with band energies (8 atoms, 75 k-points, bands at 1 k-point): 7 s on 4 vCPUs (AMD EPYC).", "HSE06 single point with band energies (8 atoms, 75 k-points, bands at 2 k-points): 6 s on 16 vCPUs (AMD EPYC).", "HSE06 single point, 4 runs (cell with vacuum): from 26 s (24 atoms, 9 k-points) to 2.2 min (64 atoms, 4 k-points) on 16 vCPUs (AMD EPYC), summing to 6.0 min.", "Together these used 9.4 vCPU-hours.", "These runs were for 5 cuts of its faces together."]}}